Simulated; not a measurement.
{"formula": "CsTlNiBr4", "space_group": "P2_1/m", "property": "effective masses", "method": {"name": "r²SCAN+U+rVV10 without spin–orbit coupling or phonons, as the bare bands' conductivity masses, averaged over each edge's carriers at 300 K", "program": "The DFT code and BoltzTraP2 26.3.1"}, "notes": ["A carrier's mass is the harmonic mean over directions.", "The distance to the next band is the least at one k-point, among the states within 0.1 eV of the edge.", "The masses are averaged over magnetic domains.", "Spin–orbit coupling on its heavy atoms can change the masses markedly.", "The moments are held in their order, which a real crystal may have lost at 300 K. Another order, even of nearly the same energy, can halve or double a heavy mass.", "Values are capped at 50 mₑ. A heavier mass is only rough, and the interpolation's noise can make it far too light.", "These masses can depend strongly on the U, and with the same U two codes differed by a quarter in one of our tests. Real carriers in such a crystal may hop as small polarons, which are left out.", "The remaining notes are on the crystal's structure and ground state.", "In our tests on five chlorides and bromides, the gap in r²SCAN with a U was up to 1.5 eV too narrow.", "r²SCAN+U+rVV10 can choose the wrong magnetic order, or give one to a crystal that really has none."], "caution": "Some of these results are doubtful; see the notes after them.", "values": {"electron_mass_mₑ": "over 50", "electron_masses_by_direction_mₑ": {"along b": 31, "at 20° from [10−1]": "over 50", "at 3° from [101]": "over 50"}, "electron_density_of_states_mass_mₑ": 15, "effective_density_of_conduction_states_at_300_K_per_cm3": 1.5e+21, "distance_to_the_next_conduction_band_of_its_spin_eV": 0.01, "hole_mass_mₑ": 1.4, "hole_masses_by_direction_mₑ": {"at 18° from a": 0.77, "at 18° from the normal to the ab plane": 1.8, "along b": 3.8}, "hole_density_of_states_mass_mₑ": 1.6, "effective_density_of_valence_states_at_300_K_per_cm3": 5e+19, "distance_to_the_next_valence_band_of_its_spin_eV": 0.15}, "structure": {"cell": {"a": 6.53, "b": 7.385, "c": 9.866, "beta": 102.27}, "sites": [["Cs", "2e", 0.2214, 0.25, 0.4146], ["Tl", "2e", 0.6541, 0.25, 0.9681], ["Ni", "2e", 0.1016, 0.25, 0.799], ["Br", "2e", 0.1795, 0.25, 0.0486], ["Br", "2e", 0.7782, 0.25, 0.6331], ["Br", "4f", 0.2921, -0.0065, 0.7427]], "relaxed_in": "r²SCAN+U+rVV10 (U = 2.4 eV on Ni)", "starting_structure": "a calculated one from the Alexandria database"}, "ground_state": {"method": "r²SCAN+U+rVV10", "program": "dft", "energy_above_hull_meV_per_atom": 63, "magnetic_order": "antiferromagnetic"}, "notes_on_the_results": {"notes": ["Electrons: 31.3 mₑ along b, 100 at 20° from [10−1] and 130 at 3° from [101], with a harmonic mean of 61. Their density-of-states mass, with all bands and valleys, is 15.1 mₑ. At the edge's own wavevector, the next band of its spin lies 0.04 eV higher. Among the states within 0.1 eV of the edge, that vertical distance falls to about 0.01 eV.", "The magnetic cell is twice as large as the crystal's primitive cell. That folds the bands, so the next band can be the same one, brought from another wavevector."], "on_the_method": {"known_error": "We have no test on magnets or on bands as narrow as its electrons', whose masses depend strongly on the functional and the U, and whose real carriers often hop as small polarons."}}, "run_times": {"this_property": ["r²SCAN+U+rVV10 single point with band energies, 7 runs (28 atoms, 45 k-points, spin-polarised): from 87 s (bands at 38 k-points) to 7.3 min (bands at 160 k-points) on 16 vCPUs (Intel Xeon), summing to 34 min.", "BoltzTraP2, band interpolation and Boltzmann transport (28 atoms, 18 bands, 561 irreducible k-points): 9 s on 4 vCPUs (AMD EPYC).", "Together these used 9.0 vCPU-hours."]}}